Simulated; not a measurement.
{"formula": "Ba8AgSn2", "space_group": "C2/m", "property": "relaxed structure and formation energy", "method": {"name": "r²SCAN", "program": "dft", "known_error": "On alloys and other crystals with few anions or none in our tests, it missed measured formation enthalpies by 0.05 eV per atom and volumes by 1.5% on average. Its competing phases and elements may have used any of our builds. Put on one zero, their energies agreed within 0.13 meV per atom in nine of ten, but about one magnetic run in fifty ended in another state."}, "notes": ["A learned potential took the relaxation's first steps, and DFT finished it. No distortion of lower symmetry was looked for, except any that an order of spins or orbitals brings, so the crystal may be unstable against one.", "The values with spin–orbit coupling rest on a further run, with no atom moved and the spins started along c. All the others leave it out.", "The hull is built from a list of measured and predicted phases of these elements, in the same method. Most of those were relaxed by a learned potential and then loosely by DFT, which in a few left the potential's cell as it was.", "In our tests the cohesive energies of 22 transition metals missed by 0.4 eV per atom on average, and a compound carries its elements' errors in proportion.", "The states at the Fermi level are averaged over about 0.1 eV.", "A label such as Ba1 counts that element's sites, in the structure's order.", "The formation energy is relative to bcc Ba, fcc Ag and grey Sn.", "Our list of phases has no other structure of this formula, so none was compared.", "r²SCAN puts grey tin, the reference for Sn, about 0.1 eV per atom too far below white tin, the metal (against the real difference in Mehl et al., arXiv:2010.07168). So a metal's formation energy can be about 0.1 eV too high for each Sn atom, as our fit to measured intermetallics also finds, with a wide scatter. That changes its energy above the hull only where elemental Sn is a competing phase."], "caution": "Some of these results are doubtful; see the notes after them.", "values": {"formation_energy_eV_per_atom": -0.43, "energy_above_hull_meV_per_atom": 38, "cohesive_energy_eV_per_atom": 2.76, "band_gap_eV": 0.0, "states_at_fermi_level_per_eV_per_atom": 0.36, "unenhanced_sommerfeld_coefficient_mJ_per_K2_per_mol_of_atoms": 0.85, "density_g_per_cm3": 4.7, "volume_Å3_per_atom": 46.42, "magnetic_order": "antiferromagnetic", "kind_of_order_is_decided_in_this_method": true, "net_moment_μB_per_formula_unit": 0.0, "formation_energy_with_spin_orbit_eV_per_atom": -0.431, "band_gap_with_spin_orbit_eV": 0.0, "states_at_fermi_level_with_spin_orbit_per_eV_per_atom": 0.36, "dimensions_of_bonding": 3, "is_polar": false, "nearest_neighbours_Å": {"Ba–Sn": 3.52, "Ba–Ag": 3.53}, "neighbours": {"Ba1": "1 Ag at 3.67 Å, 2 Sn at 4.04 Å and 10 Ba at 4.19 to 4.54 Å", "Ba2": "1 Ag at 3.63 Å, 3 Sn (1 at 3.64 and 2 at 3.66 Å) and 7 Ba at 3.99 to 4.48 Å", "Ba3": "3 Sn (1 at 3.52 and 2 at 3.68 Å) and 8 Ba at 3.99 to 4.33 Å", "Ba4": "2 Ag at 3.53 Å, 1 Sn at 3.63 Å and 7 Ba at 3.96 to 4.54 Å", "Ag": "8 Ba (4 at 3.53, 2 at 3.63 and 2 at 3.67 Å) [cube]", "Sn": "9 Ba at 3.52 to 4.04 Å [1 more Ba at 4.70 Å]"}, "lowest_mixture_of_other_formulas": [{"formula": "Ba2Sn", "space_group": "Pnma", "share_of_atoms": 0.545, "formation_energy_eV_per_atom": -0.769, "structure_is_from": "the Materials Project"}, {"formula": "Ba", "share_of_atoms": 0.273}, {"formula": "BaAg", "space_group": "Pnma", "share_of_atoms": 0.182, "formation_energy_eV_per_atom": -0.267, "structure_is_from": "the Materials Project"}], "energy_above_that_mixture_meV_per_atom": 38}, "structure": {"cell": {"a": 22.068, "b": 5.831, "c": 8.17, "beta": 103.7}, "sites": [["Ba", "4i", 0.0928, 0, 0.4375], ["Ba", "4i", 0.1606, 0, 0.9625], ["Ba", "4i", 0.2888, 0, 0.6906], ["Ba", "4i", 0.4649, 0, 0.202], ["Ag", "2a", 0, 0, 0], ["Sn", "4i", 0.3089, 0, 0.2757]], "relaxed_in": "r²SCAN", "before_relaxation": {"source": "a calculated one from the Alexandria database", "space_group": "C2/m", "cell": {"a": 22.092, "b": 5.842, "c": 8.164, "beta": 104.35}, "sites": [["Ba", "4i", 0.0943, 0, 0.4393], ["Ba", "4i", 0.1599, 0, 0.9601], ["Ba", "4i", 0.2896, 0, 0.6918], ["Ba", "4i", 0.4661, 0, 0.207], ["Ag", "2a", 0, 0, 0], ["Sn", "4i", 0.3093, 0, 0.2748]]}}, "notes_on_the_results": {"notes": ["The relaxed crystal is itself among the listed phases, one from Alexandria.", "Only some starts reach its moments, and DFT often gives such a metal moments that the real one lacks, so this one's may not be real.", "In its magnetic order, a distortion shifts atoms by up to 0.02 Å, which is averaged out in the structure that is given."]}, "run_times": {"relaxation_and_ground_state": ["The learned potential PET-MAD, first guess at the structure, which DFT may not use (11 atoms): 12 s on 4 vCPUs (AMD EPYC).", "r²SCAN single point, 2 runs (11 atoms): 17 s (72 k-points, light settings) and 52 s (20 k-points, spin-polarised) on 4 vCPUs (AMD EPYC).", "r²SCAN single point, 15 runs (spin-polarised, light settings): from 19 s (11 atoms, 72 k-points) to 2.5 min (22 atoms, 36 k-points) on 16 vCPUs (AMD EPYC), summing to 14 min.", "r²SCAN relaxation, 9 runs: from 18 s (11 atoms, 200 k-points, 2 steps) to 4.2 min (22 atoms, 120 k-points, spin-polarised, 2 steps) on 16 vCPUs (AMD EPYC), summing to 18 min.", "r²SCAN single point with band energies (22 atoms, 120 k-points, bands at 154 k-points, spin-polarised): 6.8 min on 16 vCPUs (AMD EPYC).", "r²SCAN single point with density of states (22 atoms, 24 k-points, 192-point k-mesh for the density of states, spin-polarised): 2.7 min on 16 vCPUs (AMD EPYC).", "r²SCAN+SOC single point with density of states (22 atoms, 24 k-points, 192-point k-mesh for the density of states): 6.0 min on 16 vCPUs (AMD EPYC).", "Together these used 13 vCPU-hours."]}}